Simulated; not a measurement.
{"formula": "Ba3Ge2Bi", "space_group": "Pmc2_1", "property": "plasma frequency and Fermi velocity", "method": {"name": "r²SCAN", "program": "The DFT code and BoltzTraP2 26.3.1", "known_error": "In our tests on 28 metals, its plasma frequencies missed the measured ones by 13% in the median and were mostly too high, most of all in the magnets Fe and FeSn, at 1.7 and 2.6 times the measured."}, "notes": ["BoltzTraP2 interpolated the bands from 580 irreducible k-points. The sums over the Fermi surface are at 300 K, without spin–orbit coupling. The plasma frequency is Drude's, unscreened. All electrons are taken to have one mean free path λ, which isn't calculated. Correlations that make electrons heavier are left out."], "caution": "Some of these results are doubtful; see the notes after them.", "values": {"plasma_frequency_eV": 2.03, "rms_fermi_velocity_1e5_m_per_s": 3.54, "resistivity_times_mean_free_path_1e-16_ohm_m2": 53.1, "lowest_plasma_frequency_eV": 0.17, "highest_plasma_frequency_eV": 3.25, "resistivity_times_mean_free_path_along_best_axis_1e-16_ohm_m2": 23.0, "resistivity_times_mean_free_path_along_worst_axis_1e-16_ohm_m2": null}, "structure": {"cell": {"a": 4.173, "b": 11.406, "c": 9.517}, "sites": [["Ba", "2a", 0, 0.1128, 0], ["Ba", "2a", 0, 0.2733, 0.4239], ["Ba", "2b", 0.5, 0.4076, 0.8079], ["Ge", "2a", 0, 0.4391, 0.089], ["Ge", "2b", 0.5, 0.3179, 0.1544], ["Bi", "2b", 0.5, 0.1124, 0.6782]], "relaxed_in": "r²SCAN", "starting_structure": "a calculated one from the Alexandria database"}, "ground_state": {"method": "r²SCAN", "program": "dft", "energy_above_hull_meV_per_atom": 66, "magnetic_order": "none"}, "notes_on_the_results": {"notes": ["The plasma frequency is 3.25 eV along a, 1.31 along c and 0.17 along b, with a root mean square of 2.03. On their own k-mesh, these sums have 0.47 states per eV and atom at the Fermi level.", "The resistivity times λ is 23.0 × 10⁻¹⁶ Ω m² along a, 79.5 along c and 2300 along b, with a harmonic mean of 53.1. A product of over 999 isn't given as a value, since it is only rough, and the k-mesh's noise can make it far too low.", "A plasma frequency under 0.2 eV may be mostly the k-mesh's noise."]}, "run_times": {"this_property": ["r²SCAN single point with band energies, 7 runs (12 atoms, 96 k-points): from 23 s (bands at 46 k-points) to 72 s (bands at 320 k-points) on 16 vCPUs (AMD EPYC), summing to 5.2 min.", "BoltzTraP2, band interpolation and Boltzmann transport, 4 runs (12 atoms, 4 bands): from 2 s (46 irreducible k-points) to 5 s (580 irreducible k-points) on 4 vCPUs (Intel Xeon), summing to 12 s.", "Together these used 85 vCPU-minutes."]}}